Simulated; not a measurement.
{"formula": "BaLaAuSe3", "space_group": "P2_1/m", "property": "effective masses", "method": {"name": "r²SCAN+rVV10 without spin–orbit coupling or phonons, as the bare bands' conductivity masses, averaged over each edge's carriers at 300 K", "program": "The DFT code and BoltzTraP2 26.3.1", "known_error": "In our tests against HSE06 with spin–orbit coupling, r²SCAN's mean masses were 8% off for the electrons of 12 semiconductors and 13% off for the holes of nine, which were mostly too light."}, "notes": ["A carrier's mass is the harmonic mean over directions.", "The distance to the next band is the least at one k-point, among the states within 0.1 eV of the edge.", "Spin–orbit coupling on its heavy atoms can change the masses markedly.", "Coordinates of k are in the reciprocal axes of the conventional cell."], "caution": "The crystal's structure or ground state is in some doubt; see the notes after the results.", "values": {"electron_mass_mₑ": 0.5, "electron_masses_by_direction_mₑ": {"along b": 0.37, "at 4° from a": 0.4, "at 4° from the normal to the ab plane": 1.3}, "electron_density_of_states_mass_mₑ": 0.56, "effective_density_of_conduction_states_at_300_K_per_cm3": 1.1e+19, "conduction_bottom_at": "zone-boundary point k = (0, 0, 0.5)", "distance_to_the_next_conduction_band_eV": 0.1, "hole_mass_mₑ": 1.0, "hole_masses_by_direction_mₑ": {"along b": 0.37, "at 4° from the normal to the bc plane": 6.7, "at 4° from c": 30}, "hole_density_of_states_mass_mₑ": 2.9, "effective_density_of_valence_states_at_300_K_per_cm3": 1.2e+20, "valence_top_at": "Γ", "distance_to_the_next_valence_band_eV": 0.42}, "structure": {"cell": {"a": 8.911, "b": 4.311, "c": 9.505, "beta": 103.9}, "sites": [["Ba", "2e", 0.1906, 0.25, 0.2392], ["La", "2e", 0.6766, 0.25, 0.1695], ["Au", "2e", 0.0979, 0.25, 0.5861], ["Se", "2e", 0.0978, 0.25, 0.8657], ["Se", "2e", 0.5628, 0.25, 0.8409], ["Se", "2e", 0.7598, 0.25, 0.4901]], "relaxed_in": "r²SCAN+rVV10", "starting_structure": "a calculated one from the Alexandria database"}, "ground_state": {"method": "r²SCAN+rVV10", "program": "dft", "energy_above_hull_meV_per_atom": 53, "magnetic_order": "none"}, "notes_on_the_results": {"notes": ["The remaining notes are on the crystal's structure and ground state.", "Another structure of this formula, one built by analogy with a form of BaGdAuSe₃, in space group Cmcm, lies 44 meV per atom below the crystal.", "At its size, the gap in r²SCAN+rVV10 is typically 20 to 40% too narrow, by our tests, and can be under half the real one."]}, "run_times": {"this_property": ["r²SCAN+rVV10 single point with band energies, 6 runs (12 atoms, 72 k-points): from 12 s (bands at 48 k-points) to 32 s (bands at 320 k-points) on 16 vCPUs (AMD EPYC), summing to 2.1 min.", "BoltzTraP2, band interpolation and Boltzmann transport (12 atoms, 3 bands, 466 irreducible k-points): 13 s on 4 vCPUs (Intel Xeon).", "Together these used 34 vCPU-minutes."]}}